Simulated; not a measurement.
{"series": "Capture at the levels of N_O–v_O in Hf₀.₅Zr₀.₅O₂ in hafnia's polar orthorhombic form, with Hf and Zr in alternate (001) planes", "what_changes": "the charge", "about": "These values are gathered from the members' own records, and the series may have further members that aren't given here. A pair of members is compared in the methods that have both. The methods disagree on it if two put it in opposite orders, each by more than any stated margin, and it's otherwise too close to tell if one is within that margin. Signs are counted likewise. A percentage is null where the mean size is within the margin. Agreement between methods doesn't show that they're right.", "quantities": [{"quantity": "the level above the valence band, in eV", "methods_and_checks": ["DFT, in supercells of 120 to 224 sites, with the screened hybrid HSE06, r²SCAN with 1/ε∞ of exact exchange (DD-r²SCAN), the middle-range hybrid HISS and plain r²SCAN. Each has its own band edges and its own curves, along the line between the two charges' minima. A small v is a vacancy. HSE06's levels passed their lab check, missing 55 measured ones, mostly in Si, Ge and GaN, by 0.13 eV on average (10% of the gap), while HISS's and r²SCAN's failed it. HSE06's differences within a host missed by 0.14 eV, nearly their own mean size, its only three in oxides were about 0.4 eV too shallow, and no gate oxide or silicon nitride was checked."], "members": [{"member": "(+1/0)", "note": "It lies on site 2 of O's 4 kinds (2 Hf and 1 Zr at a mean 2.11 Å in the crystal) and site 3 of O's 4 kinds (2 Hf and 2 Zr at a mean 2.19 Å in the crystal). Its own record has further notes.", "HSE06": 4.06, "DD-r²SCAN": 4.41, "HISS": 4.7, "r²SCAN": 3.25}, {"member": "(-1/-2)", "note": "It lies on site 3 of O's 4 kinds (2 Hf and 2 Zr at a mean 2.19 Å in the crystal) and site 4 of O's 4 kinds (2 Hf and 2 Zr at a mean 2.19 Å in the crystal). Its own record has further notes.", "HSE06": 5.33, "DD-r²SCAN": 5.71, "HISS": 6.06, "r²SCAN": 4.46}], "agreement": {"margin": 0.03, "all methods": {"on_each_member's_sign": {"disagree": 0}, "on_each_pair's_order": {"disagree": 0}}, "DD-r²SCAN against HSE06": {"on_each_member's_sign": {"disagree": 0}, "on_each_pair's_order": {"disagree": 0}, "mean_difference": 0.365, "mean_absolute_difference_as_percent_of_the_mean_size": 7.8, "mean_absolute_difference_in_changes_between_members_as_percent_of_their_mean_size": 2.4}, "HISS against HSE06": {"on_each_member's_sign": {"disagree": 0}, "on_each_pair's_order": {"disagree": 0}, "mean_difference": 0.685, "mean_absolute_difference_as_percent_of_the_mean_size": 14.6, "mean_absolute_difference_in_changes_between_members_as_percent_of_their_mean_size": 7.1}, "r²SCAN against HSE06": {"on_each_member's_sign": {"disagree": 0}, "on_each_pair's_order": {"disagree": 0}, "mean_difference": -0.84, "mean_absolute_difference_as_percent_of_the_mean_size": 17.9, "mean_absolute_difference_in_changes_between_members_as_percent_of_their_mean_size": 4.7}}}, {"quantity": "the mean of the two charges' relaxation energies, in eV", "methods_and_checks": ["DFT, in supercells of 120 to 224 sites, with the screened hybrid HSE06, r²SCAN with 1/ε∞ of exact exchange (DD-r²SCAN), the middle-range hybrid HISS and plain r²SCAN. Each has its own band edges and its own curves, along the line between the two charges' minima. A small v is a vacancy. These missed their lab check: 20 in HSE06, mostly in GaN, were too large by 0.17 eV on average (53% of their mean), as an offset and not a factor, though changes within a host were good to 28%."], "members": [{"member": "(+1/0)", "note": "It lies on site 2 of O's 4 kinds (2 Hf and 1 Zr at a mean 2.11 Å in the crystal) and site 3 of O's 4 kinds (2 Hf and 2 Zr at a mean 2.19 Å in the crystal). Its own record has further notes.", "HSE06": 1.11, "DD-r²SCAN": 1.15, "HISS": 1.21, "r²SCAN": 1.03}, {"member": "(-1/-2)", "note": "It lies on site 3 of O's 4 kinds (2 Hf and 2 Zr at a mean 2.19 Å in the crystal) and site 4 of O's 4 kinds (2 Hf and 2 Zr at a mean 2.19 Å in the crystal). Its own record has further notes. HSE06's and r²SCAN's rest on an extended curve.", "HSE06": 0.71, "DD-r²SCAN": 0.74, "HISS": 0.77, "r²SCAN": 0.62}], "agreement": {"margin": 0.03, "all methods": {"on_each_member's_sign": {"disagree": 0}, "on_each_pair's_order": {"disagree": 0}}, "DD-r²SCAN against HSE06": {"on_each_member's_sign": {"disagree": 0}, "on_each_pair's_order": {"disagree": 0}, "mean_difference": 0.035, "mean_absolute_difference_as_percent_of_the_mean_size": 3.8, "mean_absolute_difference_in_changes_between_members_as_percent_of_their_mean_size": 2.5}, "HISS against HSE06": {"on_each_member's_sign": {"disagree": 0}, "on_each_pair's_order": {"disagree": 0}, "mean_difference": 0.08, "mean_absolute_difference_as_percent_of_the_mean_size": 8.8, "mean_absolute_difference_in_changes_between_members_as_percent_of_their_mean_size": 10.0}, "r²SCAN against HSE06": {"on_each_member's_sign": {"disagree": 0}, "on_each_pair's_order": {"disagree": 0}, "mean_difference": -0.085, "mean_absolute_difference_as_percent_of_the_mean_size": 9.3, "mean_absolute_difference_in_changes_between_members_as_percent_of_their_mean_size": 2.5}}}, {"quantity": "the classical barrier to capturing an electron, in eV, where the level is in the gap and the curves give one under 2.5", "methods_and_checks": ["DFT, in supercells of 120 to 224 sites, with the screened hybrid HSE06, r²SCAN with 1/ε∞ of exact exchange (DD-r²SCAN), the middle-range hybrid HISS and plain r²SCAN. Each has its own band edges and its own curves, along the line between the two charges' minima. A small v is a vacancy. These missed their lab check: half of 16 in HSE06 were 0.12 to 2.3 eV where the measured activation energy is under 0.09, so a high one doesn't show that the real capture is slow."], "members": [{"member": "(+1/0)", "note": "It lies on site 2 of O's 4 kinds (2 Hf and 1 Zr at a mean 2.11 Å in the crystal) and site 3 of O's 4 kinds (2 Hf and 2 Zr at a mean 2.19 Å in the crystal). Its own record has further notes. HSE06's, DD-r²SCAN's, HISS's and r²SCAN's rest on an extended curve.", "HSE06": 0.06, "HISS": 0.08, "r²SCAN": 0.01}, {"member": "(-1/-2)", "note": "It lies on site 3 of O's 4 kinds (2 Hf and 2 Zr at a mean 2.19 Å in the crystal) and site 4 of O's 4 kinds (2 Hf and 2 Zr at a mean 2.19 Å in the crystal). Its own record has further notes. r²SCAN's rests on an extended curve.", "HSE06": 0.05, "DD-r²SCAN": 0.0, "HISS": 0.03}]}]}